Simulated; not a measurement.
{"property": "hyperfine couplings of a paramagnetic defect, as ESR and ENDOR would see them", "host": "α-Al₂O₃", "formula": "Al2O3", "defect": "C on a site of O next to Si on a site of Al", "symbol": "C_O–Si_Al", "charge": 1, "spin_S": "1", "method": "Every coupling is calculated by DFT, and not measured, in the plane-wave PAW program VASP 6.6.1 (a patched build), with the tensors as in Szász, Hornos, Marsman and Gali (Phys. Rev. B 88, 075202). Each is under its method's name: the screened hybrid HSE06; DD-PBE0, an unscreened hybrid with a share of 1/ε∞ = 0.322 of exact exchange (with ε∞ from r²SCAN in our DFT code); the meta-GGA r²SCAN; or the GGA PBEsol. With less exact exchange a trapped carrier tends to spread further. The cell has 190 sites, on r²SCAN's lattice from our DFT code, with the Γ point alone, a cutoff of 400 eV and the PAW files Al_GW, C, O and Si_GW. The starting structure and the spin came from an earlier search over sites, shapes and spins, in r²SCAN and HSE06 in our DFT code. HSE06 relaxed it at that spin, aiming at forces under 0.05 eV/Å. Each method was then made self-consistent at that one structure and spin, from HSE06's orbitals. The contact term includes VASP's perturbative term for the core's polarisation at C and O, which VASP finds with a GGA's potential in every method. It leaves out the frozen core's polarisation at Al and Si. The calculation is scalar-relativistic, with no spin–orbit coupling, and so has no g shift and no orbital term. It has no vibrations either. Nuclear spins, moments and abundances are from EasySpin's table, after Stone (IAEA INDC(NDS)-0658 and 0650).", "lab_check": "For nuclei other than transition-metal guests' own, the method passed its check against 73 measured couplings of 45 centres: HSE06's median error in a coupling's size was 7%, with 65 within 30%. DD-PBE0's was 7%, r²SCAN's 10% and PBEsol's 19%. HSE06's median error in 16 measured quadrupole couplings' sizes was 8%, and 58 of 71 centres had the point group of their source's model. Signs weren't checked, and many of the measured values were read from abstracts or from others' tables. Another 8 measured centres have no finished calculation.", "known_error": "In tests in HSE06 on a few centres, the largest coupling of the atom with the most spin changed by up to 7% in a cell twice as large (5 centres, in SiC, AlN, Si₃N₄ and HfO₂), by up to 3% with a higher cutoff and finer grids (9 centres), and by under 1% when relaxed further (10). In the first two of those tests, weaker couplings changed by up to 11% and 6%. All of those were at the Γ point. For five more centres in smaller cells of InGaZnO₄, In₂O₃ and ZnO, three of them at a mean-value point, the higher cutoff and finer grids changed none by over 4%. In narrower gaps the spin reaches further, and the errors are larger: for Se⁺ in Si, in PBEsol, 512 sites on a mesh changed the nearest Si's coupling by about 20%, and a weaker one by over a factor of two. Each PAW file was tested on a few small radicals or free ions, against all-electron X2C in PySCF in the same functional, with the coupling's operator by our own code. Each isotope below has VASP's error in a for the worst test with s-like spin, and for the worst with pure p or d spin, whose a comes from polarisation alone, where there was such a test. Those errors are percentages of the all-electron HSE06 value, and a positive one lies on the side away from zero. With p or d spin, much of r²SCAN's and PBEsol's difference from HSE06 in a is this error in the core's treatment, so b and the atoms' spins compare the functionals more fairly. The field gradients weren't tested in that way. Quadrupole couplings of B, Zn, Ga, Ge and In may be somewhat off. Searching 61 defects again, with three times the random moves, found a lower state at 7 of their 183 stable charges (4%).", "definitions": "Couplings are for H = S·A·I, with the state's whole spin S, and include the sign of the isotope's magnetic moment. The isotropic part a is the contact term. The axial part b is half of the dipolar principal value of largest size, so an axial tensor has a + 2b along its axis and a − b across it. At g = 2, 28.0 MHz splits a line by 1 mT. Vzz is the electric field gradient's principal value of largest size, and η is |Vxx − Vyy|/|Vzz|. In the methods other than HSE06, b and Vzz are from the principal values whose axes lie nearest to HSE06's. An atom's spin is the net spin, in electrons, of all the space that is nearer to it than to any other atom, so a vacancy's is shared among its neighbours. The parts by angular momentum are those within its PAW sphere, which misses much of a diffuse orbital and can take in some of a neighbour's. Places are in Å from the defect's middle. They and the axes are in the Cartesian frame of the primitive cell below. A small v is a vacancy.", "notes": ["Another state, with S = 0, was relaxed too, and in HSE06 lies 0.26 eV above this one.", "The quadrupole coupling of Al may be somewhat too small, through its PAW file."], "structure_in_HSE06": {"in_words": "One C lies on a 4-fold site of O, with 1 Si at 1.83 Å, 3 Al at 2.00 to 2.18 Å and 1 O at 2.58 Å. One Si lies on a 6-fold site of Al, with 5 O at 1.78 to 1.92 Å and 1 C at 1.83 Å. Those two atoms are 1.83 Å apart.", "atoms_as_element_x_y_z_spin": ["C 0.38 0.68 0.47 1.44", "Si -0.38 -0.68 -0.47 0.01", "O -1.93 -0.73 0.39 0.02", "O 0.52 -1.97 0.38 0.03", "O -1.05 -1.84 -1.67 0.00", "O 1.08 -0.63 -1.70 0.03", "O -1.06 0.62 -1.71 0.03", "Al 2.15 0.80 1.39 0.05", "Al -0.28 2.19 1.84 0.04", "Al -0.36 2.19 -0.91 0.07", "O -1.75 2.14 0.45 0.07"]}, "spin_on_all_atoms_by_element": {"HSE06": {"Al": 0.17, "C": 1.44, "O": 0.39, "Si": 0.01}, "DD-PBE0": {"Al": 0.17, "C": 1.46, "O": 0.37, "Si": 0.01}, "r²SCAN": {"Al": 0.16, "C": 1.43, "O": 0.41, "Si": 0.0}, "PBEsol": {"Al": 0.18, "C": 1.35, "O": 0.47, "Si": 0.01}}, "isotopes": {"¹³C": {"I": "1/2", "γ/2π_MHz/T": 10.708, "natural_abundance_percent": 1.07, "tests_on_radicals": {"with s-like spin": {"all_electron_a_in_HSE06_MHz": 288, "VASP's_error_percent": {"HSE06": 1, "r²SCAN": 9, "PBEsol": 5}}, "with pure p spin": {"all_electron_a_in_HSE06_MHz": 83.2, "VASP's_error_percent": {"HSE06": 5, "r²SCAN": 40, "PBEsol": 19}}, "VASP's_error_in_b_in_HSE06_percent": 3}}, "²⁹Si": {"I": "1/2", "γ/2π_MHz/T": -8.465, "natural_abundance_percent": 4.6832, "tests_on_radicals": {"with s-like spin": {"all_electron_a_in_HSE06_MHz": -416, "VASP's_error_percent": {"HSE06": 1, "r²SCAN": -5, "PBEsol": 2}}, "with pure p spin": {"all_electron_a_in_HSE06_MHz": -145, "VASP's_error_percent": {"HSE06": 3, "r²SCAN": -15, "PBEsol": 8}}, "VASP's_error_in_b_in_HSE06_percent": -1}}, "²⁷Al": {"I": "5/2", "γ/2π_MHz/T": 11.103, "Q_barn": 0.1466, "natural_abundance_percent": 100.0, "tests_on_radicals": {"with s-like spin": {"all_electron_a_in_HSE06_MHz": 640, "VASP's_error_percent": {"HSE06": -1, "r²SCAN": -5, "PBEsol": 0}}, "with pure p spin": {"all_electron_a_in_HSE06_MHz": -118, "VASP's_error_percent": {"HSE06": 4, "r²SCAN": 11, "PBEsol": -4}}, "VASP's_error_in_b_in_HSE06_percent": 0}}, "¹⁷O": {"I": "5/2", "γ/2π_MHz/T": -5.774, "Q_barn": -0.0256, "natural_abundance_percent": 0.038, "tests_on_radicals": {"with s-like spin": {"all_electron_a_in_HSE06_MHz": -275, "VASP's_error_percent": {"HSE06": 3, "r²SCAN": 15, "PBEsol": 6}}, "with pure p spin": {"all_electron_a_in_HSE06_MHz": -58.8, "VASP's_error_percent": {"HSE06": 5, "r²SCAN": 69, "PBEsol": 19}}, "VASP's_error_in_b_in_HSE06_percent": 2}}}, "about_the_shells": "No symmetry was imposed on the runs. The approximate point group has those of the crystal's operations that keep the nearby atoms within 0.07 Å (0.2 Å in a flexible network, if its bonds match), and the main spins and their couplings within 15%, in HSE06 or on a mesh if one was run. Spins and tensors are averaged over it, since the supercell and its k-point often have less symmetry than the defect. Where they split like nuclei by more than that, the group found is too low. A shell is the nuclei of one element that lie about as far from the defect's middle and whose principal values match within about 5% of the largest, by symmetry or by chance. Its values are their mean, and its place, neighbours and axis are those of one of them. Only the defect's own atoms, those with the most spin and the most strongly coupled are given, and none that lies nearly as close to the defect's image in the next cell. The values are for one frozen structure, whose spin can be gathered on fewer atoms than ESR finds. A real centre that hops or tunnels between like distortions shows their average, and one on another of the host's sites may differ.", "approximate_point_group": "C1", "shells": [{"nucleus": "¹³C", "count": 1, "role": "the defect's own and the one with the most spin in HSE06", "place_Å": "0.38 0.68 0.47", "neighbours": "1 Si at 1.83 Å and 3 Al at 2.00 to 2.18 Å", "spin_on_each_atom": {"HSE06": 1.438, "DD-PBE0": 1.456, "r²SCAN": 1.432, "PBEsol": 1.35}, "spin_in_its_sphere_in_HSE06": {"s": 0.036, "p": 0.765}, "isotropic_a_MHz": {"HSE06": 31.3, "DD-PBE0": 32.8, "r²SCAN": 84.6, "PBEsol": 35.1}, "core's_part_of_a_in_HSE06_MHz": -79.1, "axial_b_MHz": {"HSE06": -35.1, "DD-PBE0": -35.4, "r²SCAN": -35.5, "PBEsol": -32.5}, "principal_values_in_HSE06_MHz": [70.6, 62.3, -38.9], "axis_of_b_in_HSE06": "0.49 0.67 0.56"}, {"nucleus": "²⁹Si", "count": 1, "role": "the defect's own", "place_Å": "-0.38 -0.68 -0.47", "from_the_nearest_atom_with_the_most_spin_Å": 1.83, "neighbours": "5 O at 1.78 to 1.92 Å and 1 C at 1.83 Å", "spin_on_each_atom": {"HSE06": 0.006, "DD-PBE0": 0.005, "r²SCAN": 0.0, "PBEsol": 0.009}, "spin_in_its_sphere_in_HSE06": {"s": -0.008, "p": -0.01, "d": 0.007}, "isotropic_a_MHz": {"HSE06": 35.3, "DD-PBE0": 36.7, "r²SCAN": 38.3, "PBEsol": 33.3}, "axial_b_MHz": {"HSE06": -0.61, "DD-PBE0": -0.62, "r²SCAN": -0.53, "PBEsol": -0.57}, "principal_values_in_HSE06_MHz": [36.5, 35.3, 34.0]}, {"nucleus": "²⁷Al", "count": 1, "place_Å": "-0.36 2.19 -0.91", "from_the_nearest_atom_with_the_most_spin_Å": 2.18, "neighbours": "5 O at 1.81 to 1.99 Å and 1 C at 2.18 Å", "spin_on_each_atom": {"HSE06": 0.071, "DD-PBE0": 0.072, "r²SCAN": 0.067, "PBEsol": 0.07}, "spin_in_its_sphere_in_HSE06": {"s": 0.007, "p": 0.021, "d": 0.016}, "isotropic_a_MHz": {"HSE06": 27.3, "DD-PBE0": 27.1, "r²SCAN": 26.7, "PBEsol": 31.8}, "axial_b_MHz": {"HSE06": 6.31, "DD-PBE0": 6.38, "r²SCAN": 6.07, "PBEsol": 5.96}, "principal_values_in_HSE06_MHz": [39.9, 21.0, 20.9], "axis_of_b_in_HSE06": "-0.41 0.67 -0.62", "quadrupole_coupling_eQVzz/h_MHz": {"HSE06": 4.44, "DD-PBE0": 4.46, "r²SCAN": 4.28, "PBEsol": 4.4}, "η_in_HSE06": 0.7}, {"nucleus": "²⁷Al", "count": 1, "place_Å": "2.15 0.80 1.39", "from_the_nearest_atom_with_the_most_spin_Å": 2.0, "neighbours": "5 O at 1.84 to 1.98 Å and 1 C at 2.00 Å", "spin_on_each_atom": {"HSE06": 0.048, "DD-PBE0": 0.048, "r²SCAN": 0.042, "PBEsol": 0.047}, "spin_in_its_sphere_in_HSE06": {"s": 0.005, "p": 0.015, "d": 0.012}, "isotropic_a_MHz": {"HSE06": 21.1, "DD-PBE0": 21.8, "r²SCAN": 16.1, "PBEsol": 20.1}, "axial_b_MHz": {"HSE06": 5.12, "DD-PBE0": 5.19, "r²SCAN": 4.76, "PBEsol": 4.8}, "principal_values_in_HSE06_MHz": [31.3, 16.2, 15.7], "axis_of_b_in_HSE06": "0.83 0.13 0.55", "quadrupole_coupling_eQVzz/h_MHz": {"HSE06": -4.97, "DD-PBE0": -4.91, "r²SCAN": -5.09, "PBEsol": -5.32}, "η_in_HSE06": 0.52}, {"nucleus": "¹⁷O", "count": 1, "place_Å": "-1.75 2.14 0.45", "from_the_nearest_atom_with_the_most_spin_Å": 2.58, "neighbours": "4 Al at 1.85 to 2.03 Å", "spin_on_each_atom": {"HSE06": 0.07, "DD-PBE0": 0.068, "r²SCAN": 0.072, "PBEsol": 0.077}, "spin_in_its_sphere_in_HSE06": {"s": 0.005, "p": 0.055}, "isotropic_a_MHz": {"HSE06": -18.0, "DD-PBE0": -18.6, "r²SCAN": -19.5, "PBEsol": -15.3}, "core's_part_of_a_in_HSE06_MHz": 4.47, "axial_b_MHz": {"HSE06": -5.82, "DD-PBE0": -5.71, "r²SCAN": -6.11, "PBEsol": -6.14}, "principal_values_in_HSE06_MHz": [-29.6, -12.3, -11.9], "axis_of_b_in_HSE06": "0.86 -0.51 -0.06", "quadrupole_coupling_eQVzz/h_MHz": {"HSE06": 2.58, "DD-PBE0": 2.58, "r²SCAN": 2.49, "PBEsol": 2.45}, "η_in_HSE06": 0.29}, {"nucleus": "²⁷Al", "count": 1, "place_Å": "-0.28 2.19 1.84", "from_the_nearest_atom_with_the_most_spin_Å": 2.14, "neighbours": "5 O at 1.83 to 2.03 Å and 1 C at 2.14 Å", "spin_on_each_atom": {"HSE06": 0.038, "DD-PBE0": 0.038, "r²SCAN": 0.034, "PBEsol": 0.039}, "spin_in_its_sphere_in_HSE06": {"s": 0.004, "p": 0.011, "d": 0.008}, "isotropic_a_MHz": {"HSE06": 16.5, "DD-PBE0": 16.3, "r²SCAN": 14.6, "PBEsol": 19.1}, "axial_b_MHz": {"HSE06": 4.07, "DD-PBE0": 4.09, "r²SCAN": 3.82, "PBEsol": 3.91}, "principal_values_in_HSE06_MHz": [24.6, 12.5, 12.3], "axis_of_b_in_HSE06": "-0.26 0.72 0.64", "quadrupole_coupling_eQVzz/h_MHz": {"HSE06": 3.28, "DD-PBE0": 3.31, "r²SCAN": 3.15, "PBEsol": 3.21}, "η_in_HSE06": 0.88}, {"nucleus": "¹⁷O", "count": 1, "place_Å": "-1.22 0.78 2.62", "from_the_nearest_atom_with_the_most_spin_Å": 2.68, "neighbours": "4 Al at 1.86 to 1.99 Å", "spin_on_each_atom": {"HSE06": 0.042, "DD-PBE0": 0.041, "r²SCAN": 0.043, "PBEsol": 0.048}, "spin_in_its_sphere_in_HSE06": {"s": 0.003, "p": 0.03}, "isotropic_a_MHz": {"HSE06": -12.2, "DD-PBE0": -12.5, "r²SCAN": -13.3, "PBEsol": -11.1}, "core's_part_of_a_in_HSE06_MHz": 2.45, "axial_b_MHz": {"HSE06": -3.49, "DD-PBE0": -3.41, "r²SCAN": -3.72, "PBEsol": -3.85}, "principal_values_in_HSE06_MHz": [-19.1, -8.71, -8.66], "axis_of_b_in_HSE06": "-0.62 0.06 0.78", "quadrupole_coupling_eQVzz/h_MHz": {"HSE06": 2.18, "DD-PBE0": 2.19, "r²SCAN": 2.07, "PBEsol": 2.02}, "η_in_HSE06": 0.51}, {"nucleus": "¹⁷O", "count": 1, "place_Å": "1.35 -0.49 2.65", "from_the_nearest_atom_with_the_most_spin_Å": 2.66, "neighbours": "4 Al at 1.85 to 1.99 Å", "spin_on_each_atom": {"HSE06": 0.047, "DD-PBE0": 0.045, "r²SCAN": 0.051, "PBEsol": 0.058}, "spin_in_its_sphere_in_HSE06": {"s": 0.002, "p": 0.038}, "isotropic_a_MHz": {"HSE06": -8.88, "DD-PBE0": -9.27, "r²SCAN": -9.96, "PBEsol": -7.33}, "core's_part_of_a_in_HSE06_MHz": 3.15, "axial_b_MHz": {"HSE06": -4.15, "DD-PBE0": -4.0, "r²SCAN": -4.59, "PBEsol": -4.83}, "principal_values_in_HSE06_MHz": [-17.2, -4.82, -4.64], "axis_of_b_in_HSE06": "0.38 -0.45 0.81", "quadrupole_coupling_eQVzz/h_MHz": {"HSE06": 2.24, "DD-PBE0": 2.28, "r²SCAN": 2.07, "PBEsol": 1.92}, "η_in_HSE06": 0.4}], "zero_field_splitting": {"about": "It's for H = D(Sz² − S(S+1)/3) + E(Sx² − Sy²), and has only the electrons' magnetic dipole interaction, in one spin-polarised determinant. That leaves out spin–orbit coupling, which matters beside heavier atoms, or where two spins share one atom or a diatomic. It isn't corrected for spin contamination, which can change it by tens of per cent. A D or an E under about 150 MHz can be wholly the supercell's, and where E is near D/3, D's sign means little. Unless symmetry makes it zero, a small E beside a large D is rough, and is given only as a bound. It missed its check against 8 measured centres in diamond, SiC and h-BN: HSE06's median error in D's size was 42%, with 6 too large, and PBEsol's was 23%.", "D_MHz": {"HSE06": 21472, "DD-PBE0": 21992, "r²SCAN": 22368, "PBEsol": 18550}, "size_of_E_MHz": {"HSE06": "under 330", "DD-PBE0": "under 340", "r²SCAN": "under 350", "PBEsol": "under 270"}, "axis_in_HSE06": "0.49 0.67 0.55"}, "agreement_between_methods": {"about": "Each is against HSE06. The overlap is 1 − Σ|s − s′|/Σ(|s| + |s′|) over all atoms, and is 1 where their spins are the same. The counts and the mean are over the shells above that have a principal value of 5 MHz or more in HSE06, and the mean is of the changes' sizes, in the principal value whose axis lies nearest to that of HSE06's largest.", "DD-PBE0": {"overlap_of_the_atoms'_spins": 0.99, "shells_with_the_same_sign_of_a": "8 of 8", "same_strongest_shell": true, "mean_change_in_the_largest_principal_value_percent": 2}, "r²SCAN": {"overlap_of_the_atoms'_spins": 0.99, "shells_with_the_same_sign_of_a": "8 of 8", "same_strongest_shell": true, "mean_change_in_the_largest_principal_value_percent": 18}, "PBEsol": {"overlap_of_the_atoms'_spins": 0.95, "shells_with_the_same_sign_of_a": "8 of 8", "same_strongest_shell": true, "mean_change_in_the_largest_principal_value_percent": 5}}, "host_crystal": {"space_group": "R-3c", "primitive_cell_Å": ["-4.7596 0.0000 0.0000", "2.3798 -4.1219 0.0000", "-2.3798 1.3740 4.3321"], "supercell_matrix": [[-2, -3, -1], [0, 2, -1], [3, 0, -1]], "nearest_image_Å": 12.7}, "run_times": ["a rough start in PBEsol or PBEsol+U, an HSE06 relaxation, and the couplings in HSE06 and then in the three other methods, in VASP (190 atoms): 4,132 s on 16 vCPUs (AMD EPYC).", "a rough start in PBEsol or PBEsol+U and an HSE06 relaxation of the other state, in VASP (190 atoms): 1,569 s on 16 vCPUs (Intel Xeon)."]}